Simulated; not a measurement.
{"formula": "C10H20N2O2", "space_group": "P-1", "property": "spin–orbit splittings at the band edges", "method": {"name": "r²SCAN with spin–orbit coupling", "program": "dft", "known_error": "In our tests on 11 semiconductors with no atom heavier than tellurium, r²SCAN's split-off energies were typically 5% under the measured ones (in Carrier and Wei, arXiv:cond-mat/0403409), while its gaps are usually too narrow, and its spin splittings have had only one test against measurement (Sakano et al., arXiv:1205.3005)."}, "notes": ["The bands, and so the gap, were made self-consistent with spin–orbit coupling, with no atom moved.", "The crystal has an inversion, which with time reversal keeps every level twofold, so no band's spins are split.", "Coordinates of k are in the reciprocal axes of the conventional cell.", "The remaining notes are on the crystal's structure and ground state.", "In a crystal of molecules, the gap in r²SCAN+rVV10 was typically 35 to 45% narrower than by G₀W₀ in our tests."], "caution": "The crystal's structure or ground state is in some doubt; see the notes after the results.", "structure": {"cell": {"a": 4.637, "b": 9.429, "c": 12.887, "alpha": 79.19, "beta": 90.67, "gamma": 82.84}, "sites": [["C", "2i", 0.0387, 0.3657, 0.1668], ["C", "2i", 0.031, 0.4491, 0.3419], ["C", "2i", 0.0776, 0.8066, 0.9431], ["C", "2i", 0.1307, 0.6216, 0.7339], ["C", "2i", 0.4716, 0.8049, 0.4496], ["C", "2i", 0.4847, 0.7881, 0.2586], ["C", "2i", 0.3552, 0.1898, 0.8453], ["C", "2i", 0.3582, 0.165, 0.6509], ["C", "2i", 0.499, 0.7463, 0.0725], ["C", "2i", 0.3116, 0.0052, 0.6774], ["H", "2i", 0.0875, 0.5459, 0.5858], ["H", "2i", 0.1046, 0.4713, 0.1319], ["H", "2i", 0.0607, 0.5603, 0.3052], ["H", "2i", 0.1754, 0.7297, 0.6952], ["H", "2i", 0.2348, 0.2872, 0.1846], ["H", "2i", 0.2085, 0.9336, 0.0433], ["H", "2i", 0.2465, 0.3891, 0.3646], ["H", "2i", 0.2581, 0.8711, 0.4396], ["H", "2i", 0.2668, 0.8501, 0.246], ["H", "2i", 0.1331, 0.2453, 0.8329], ["H", "2i", 0.1445, 0.2315, 0.637], ["H", "2i", 0.3066, 0.6094, 0.9489], ["H", "2i", 0.3411, 0.5567, 0.7583], ["H", "2i", 0.4803, 0.064, 0.3014], ["H", "2i", 0.1678, 0.9825, 0.7433], ["H", "2i", 0.2149, 0.9725, 0.6092], ["H", "2i", 0.4577, 0.6728, 0.282], ["H", "2i", 0.4366, 0.6905, 0.4697], ["H", "2i", 0.3477, 0.0738, 0.8741], ["H", "2i", 0.5859, 0.8315, 0.5166], ["O", "2i", 0.1282, 0.0982, 0.0922], ["O", "2i", 0.4195, 0.3764, 0.9436], ["N", "2i", 0.1364, 0.6798, 0.9118], ["N", "2i", 0.263, 0.8342, 0.0215]], "relaxed_in": "r²SCAN+rVV10", "starting_structure": "a measured one from the Crystallography Open Database"}, "values": {"r²SCAN_gap_without_the_coupling_eV": 4.84, "r²SCAN_gap_with_the_coupling_eV": 4.84, "valence_top_at": "near k = (0.17, 0, −0.5)", "conduction_bottom_at": "zone-boundary point k = (0, 0, 0.5)", "valence_spin_splitting_meV": 0, "valence_spin_splitting_coefficient_α_eV_Å": 0, "conduction_spin_splitting_meV": 0, "conduction_spin_splitting_coefficient_α_eV_Å": 0}, "ground_state": {"method": "r²SCAN+rVV10", "program": "dft", "energy_above_hull_meV_per_atom": 69, "magnetic_order": "none"}, "notes_on_the_results": {"notes": ["Without the coupling, neither edge is a threefold level that lies clear of the other bands, so no split-off energy is given.", "The remaining notes are on the crystal's structure and ground state.", "The crystal's relaxation moved far from the starting structure.", "Its volume ends 13% smaller and its cell's a ends 10% shorter than in the measured structure from which it began. The calculation leaves out thermal and zero-point expansion."]}, "run_times": {"this_property": ["r²SCAN single point, 2 runs (68 atoms): 10 s (20 k-points) and 39 s (96 k-points) on 16 vCPUs (Intel Xeon).", "r²SCAN single point with band energies, 2 runs (68 atoms, 20 k-points): 17 s (bands at 31 k-points) and 34 s (bands at 82 k-points) on 16 vCPUs (Intel Xeon).", "r²SCAN+SOC single point with band energies (68 atoms, 20 k-points, with a search for the band edges over many further k-points): 34 s on 16 vCPUs (Intel Xeon).", "Together these used 36 vCPU-minutes."]}}